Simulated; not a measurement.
{"formula": "LaIr2Ga2", "space_group": "P4/nmm", "property": "orbital make-up of the electronic states", "method": {"name": "r²SCAN, with Löwdin's projections of the states", "program": "our DFT code", "known_error": "In our tests on 61 crystals, our DFT code and VASP agreed within 0.05 eV on a centre and 1 point on a share nine times in ten, but another choice of orbitals often changes a share by 10 to 60% of itself, and typically moves a centre by 0.1 eV, or by 0.3 for an early metal's d and 0.7 for a metal's p."}, "notes": ["Our DFT code projects the states on free atoms' orbitals, made orthogonal by Löwdin's method, and our own script averages over energy, so counts and shares are approximate.", "A shell's centre is the mean energy of the middle 80% of its filled states, over all its element's atoms, and its marks are the means around their 10% and 90% points. Its count includes its share of the bonds, so a formally empty shell has one too.", "Energies are from the Fermi level, and states are counted down to −12 eV, or −17 for La 5d, Ga 4s and Ga 4p. A shell may have gaps between its marks, so its centre is a mean and needn't be a level. Weight in a distant band can pull a mark far out, and the centre too.", "Densities of states are of both spins, and are converged to about 5%, except beside narrow peaks and in dips. Those at the Fermi level are averaged over about 0.1 eV, so beside a steep edge they take in its tail.", "The rest of the states lies in shells that aren't named, such as most elements' outer s, or in no orbital, as between the atoms. Most metals' empty p shells aren't projected on, so their neighbours' counts and shares take in part of that weight.", "The d shell of La is wide enough to take in part of the neighbours' states, so its weight in the filled states and at the Fermi level can be too high.", "The f shell of La is empty in the free atom, so its count is mixed in from other states, and its weight in the filled states and at the Fermi level depends much on the projection.", "These states are calculated without spin–orbit coupling, which would split Ir 5d."], "structure": {"origin_choice": 2, "cell": {"a": 4.311, "c": 10.186}, "sites": [["La", "2c", 0.25, 0.25, 0.2397], ["Ir", "2a", 0.75, 0.25, 0], ["Ir", "2c", 0.25, 0.25, 0.6297], ["Ga", "2b", 0.75, 0.25, 0.5], ["Ga", "2c", 0.25, 0.25, 0.8763]], "relaxed_in": "r²SCAN", "starting_structure": "a calculated one from the Open Quantum Materials Database"}, "values": {"filled_shells": {"La 5d": {"electrons_per_atom": 2.0, "centre_eV": -3.02, "lower_mark_eV": -7.2, "upper_mark_eV": -0.5}, "La 4f": {"electrons_per_atom": 0.2, "centre_eV": -2.03, "lower_mark_eV": -4.5, "upper_mark_eV": -0.3}, "Ir 5d": {"electrons_per_atom": 8.1, "centre_eV": -2.61, "lower_mark_eV": -4.6, "upper_mark_eV": -1.3}, "Ga 4s": {"electrons_per_atom": 1.1, "centre_eV": -7.07, "lower_mark_eV": -8.9, "upper_mark_eV": -2.6}, "Ga 4p": {"electrons_per_atom": 2.1, "centre_eV": -3.45, "lower_mark_eV": -6.8, "upper_mark_eV": -0.7}}, "states_at_the_fermi_level_per_eV_per_atom": 0.41, "mean_states_per_eV_per_atom_in_ranges_from_the_fermi_level": {"−1.5 to 0 eV": 0.53, "−0.3 to 0 eV": 0.43, "0 to 0.3 eV": 0.48, "0 to 1.5 eV": 0.55}, "shares_at_the_fermi_level_percent": {"Ir 5d": 33, "Ga 4p": 29, "La 5d": 21, "Ga 4s": 6, "La 4f": 3, "the rest": 8}, "states_at_the_fermi_level_per_eV_per_atom_of_its_element": {"La 5d": 0.44, "La 4f": 0.065, "Ir 5d": 0.34, "Ga 4s": 0.056, "Ga 4p": 0.3}}, "ground_state": {"method": "r²SCAN", "program": "our DFT code", "energy_above_hull_meV_per_atom": 0, "magnetic_order": "none"}, "notes_on_the_results": {"notes": ["Within 1.5 eV of the Fermi level the density of states, per eV and atom and averaged over about 0.1 eV, is highest (0.98) at the lower end of that range. Within 1.5 eV of the Fermi level it is lowest (0.34) at −0.65 eV."]}, "run_times": {"this_property": ["Our DFT code, r²SCAN single point with density of states (10 atoms, 256 k-points, 1,575-point k-mesh for the density of states): 11 s on 16 vCPUs (AMD EPYC)."]}}